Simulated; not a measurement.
{"formula": "Y3O2N", "space_group": "Pnma", "property": "relaxed structure and formation energy", "method": {"name": "r²SCAN", "program": "dft", "known_error": "On oxides and halides in our tests, it missed measured formation enthalpies by 0.07 eV per atom and volumes by 1% on average. Its competing phases and elements may have used any of our builds. Put on one zero, their energies agreed within 0.13 meV per atom in nine of ten, but about one magnetic run in fifty ended in another state."}, "notes": ["A learned potential took the relaxation's first steps, and DFT finished it. No distortion of lower symmetry was looked for, except any that an order of spins or orbitals brings, so the crystal may be unstable against one.", "The hull is built from a list of measured and predicted phases of these elements, in the same method. Most of those were relaxed by a learned potential and then loosely by DFT, which in a few left the potential's cell as it was.", "In our tests the cohesive energies of 22 transition metals missed by 0.4 eV per atom on average, and a compound carries its elements' errors in proportion.", "The states at the Fermi level are averaged over about 0.1 eV.", "A label such as Y1 counts that element's sites, in the structure's order.", "The formation energy is relative to hcp Y (ferromagnetic in r²SCAN, unlike the real metal; the moments lower that metal by about 40 meV per Y atom), O₂ molecules and N₂ molecules.", "Our list of phases has no other structure of this formula, so none was compared."], "structure": {"cell": {"a": 6.823, "b": 4.829, "c": 10.229}, "sites": [["Y", "4c", 0.1215, 0.25, 0.0806], ["Y", "4c", 0.1247, 0.25, 0.7508], ["Y", "4c", 0.1287, 0.25, 0.4193], ["O", "4c", 0.3752, 0.25, 0.2504], ["O", "4c", 0.3762, 0.25, 0.9168], ["N", "4c", 0.3725, 0.25, 0.5837]], "relaxed_in": "r²SCAN", "before_relaxation": {"source": "a calculated one from the Alexandria database", "space_group": "Pnma", "cell": {"a": 6.879, "b": 4.846, "c": 10.329}, "sites": [["Y", "4c", 0.1211, 0.25, 0.0802], ["Y", "4c", 0.1247, 0.25, 0.7509], ["Y", "4c", 0.1294, 0.25, 0.4196], ["O", "4c", 0.3751, 0.25, 0.2505], ["O", "4c", 0.3763, 0.25, 0.9167], ["N", "4c", 0.3726, 0.25, 0.5838]]}}, "values": {"formation_energy_eV_per_atom": -2.726, "energy_above_hull_meV_per_atom": 94, "cohesive_energy_eV_per_atom": 6.53, "band_gap_eV": 0.0, "states_at_fermi_level_per_eV_per_atom": 0.27, "unenhanced_sommerfeld_coefficient_mJ_per_K2_per_mol_of_atoms": 0.63, "density_g_per_cm3": 6.16, "volume_Å3_per_atom": 14.04, "magnetic_order": "none", "dimensions_of_bonding": 3, "is_polar": false, "nearest_neighbours_Å": {"Y–N": 2.36, "Y–O": 2.4}, "neighbours": {"Y1": "3 N (1 at 2.39 and 2 at 2.41 Å) and 3 O (2 at 2.41 and 1 at 2.45 Å) [YN₃O₃ octahedron]", "Y2": "2 N at 2.40 and 2.41 Å and 4 O at 2.41 Å [YN₂O₄ octahedron]", "Y3": "1 N at 2.36 Å and 5 O (1 at 2.40, 3 at 2.41 and 1 at 2.45 Å) [YNO₅ octahedron]", "O1": "6 Y (4 at 2.41 and 2 at 2.45 Å)", "O2": "6 Y (1 at 2.40 and 5 at 2.41 Å)", "N": "6 Y at 2.36 to 2.41 Å"}, "shortest_distances_of_other_pairs_Å": {"Y–Y": 3.36}, "lowest_mixture_of_other_formulas": [{"formula": "Y2O3", "space_group": "Ia-3", "share_of_atoms": 0.5, "formation_energy_eV_per_atom": -3.871, "structure_is_from": "the Materials Project"}, {"formula": "Y6ON5", "space_group": "C2/m", "share_of_atoms": 0.4, "formation_energy_eV_per_atom": -2.211, "structure_is_from": "Alexandria"}, {"formula": "Y", "share_of_atoms": 0.1}], "energy_above_that_mixture_meV_per_atom": 94}, "notes_on_the_results": {"notes": ["Through its 3 O and 3 N, Y1 shares edges with 12 Y, and corners with 6 Y (Y–N/O–Y 178 to 179°). Through its 4 O and 2 N, Y2 shares edges with 12 Y, and corners with 6 Y (Y–N/O–Y 179 to 180°). Through its 5 O and 1 N, Y3 shares edges with 12 Y, and corners with 6 Y (Y–N/O–Y 178 to 180°).", "No lower state came from starting with parallel spins."]}, "run_times": {"relaxation_and_ground_state": ["The learned potential PET-MAD, first guess at the structure, which DFT may not use (24 atoms): 10 s on 4 vCPUs (Intel Xeon).", "r²SCAN single point, 2 runs (24 atoms): 22 s (108 k-points, light settings) and 35 s (36 k-points, spin-polarised) on 4 vCPUs (Intel Xeon).", "r²SCAN single point, 3 runs (24 atoms): from 8 s (288 k-points) to 15 s (108 k-points, spin-polarised, light settings) on 16 vCPUs, summing to 33 s.", "r²SCAN relaxation, 2 runs (24 atoms, 4 steps): 17 s (120 k-points) and 24 s (288 k-points) on 16 vCPUs (Intel Xeon).", "r²SCAN single point with band energies (24 atoms, 140 k-points, bands at 150 k-points): 20 s on 16 vCPUs (AMD EPYC).", "Together these used 30 vCPU-minutes."]}}